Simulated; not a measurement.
{"material": "amorphous Si₉₃Ca₇ oxide", "family": "silicate glasses and oxynitrides", "design": {"base": "Si", "second": "Ca", "second_percent": 7, "third": null, "third_percent": 0, "fourth": null, "fourth_percent": 0, "nitrogen": 0}, "nominal_atomic_percent": {"Ca": 2.39, "O": 65.87, "Si": 31.74}, "method": "The learned potential PET-MAD-S 1.6 cooled 6 melts of about 100 atoms (starting temperature 4300 to 4500 K) at 96 to 99 K/ps, with its pressure corrected to DFT's, to 45% of their starting temperature, and then to 300 K in a few ps. r²SCAN+rVV10 then relaxed each glass's atoms and volume at 0 K. Springs kept the hot anions from pairing. So fast a quench leaves more disorder than a real glass has, and the composition may really crystallise or unmix. VASP then calculated the cells in r²SCAN+rVV10 at one k-point, without spin. A cell counts as relaxed if no force is over 0.15 eV/Å. A learned potential proposes how the ions follow a strain or a field, and directions in which it slides are pinned. That can leave one cell's modulus a fifth too high. The moduli are Voigt's averages, an upper bound. Neighbours are counted within 1.32 times the cation's usual distance to its three nearest anions, and their means are over the cations. The mean bond length averages each kind of bond's median. The formation energy is from the elements' crystals and molecules, whose runs had their own cutoff and k-meshes, with no correction. The electrons' responses are plain r²SCAN's. The spectrum is of independent electrons on a finer mesh, with the empty bands raised by HSE06's shift. Tauc's line is fitted where α is 30,000 to 200,000 per cm, and no gap is given where it ends well below the cells' lowest transitions. The index is at 633 nm, from ε∞ in a finite field, with that spectrum's dispersion.", "check_against_measurements": {"summary": "Against measurements on dense films and bulk glasses of oxides and oxynitrides, this method's mean error, and its root-mean-square error in a change, were: density 1% low and 5% (45 cases); Young's modulus 18% low and 21% (29 cases); index 1% high and 3% (34 cases); dielectric constant κ 3% low and 37% (76 cases); Tauc gap 13% low and 23% (31 cases, and 1 with no value). Over amorphous materials of all sorts, they were 1% high and 2% for 50 bond lengths, and 1% high and 13% for 53 coordination numbers. No formation energy or thermal conductivity was compared.", "properties": {"density": {"bar": "met", "least_change_taken_as_resolved": "12%"}, "Young's modulus": {"bar": "missed, with an error in a change of 21% (23% among films), against a bar of 11% and 64% for predicting no change", "least_change_taken_as_resolved": "26%"}, "refractive index": {"bar": "missed, with an error in a change of 4.1% among films, against a bar of 3.5% and 19% for predicting no change", "least_change_taken_as_resolved": "7%"}, "dielectric constant κ": {"bar": "missed, with an error in a change of 37% (45% among films), against a bar of 15% and 90% for predicting no change", "least_change_taken_as_resolved": "57%"}, "Tauc gap": {"bar": "missed, with an error in a change of 23%, against a bar of 9% and 39% for predicting no change", "least_change_taken_as_resolved": "26%"}, "mean bond length": {"bar": "missed, with an error in a change of 2.7% among films, against a bar of 2% and 22% for predicting no change", "least_change_taken_as_resolved": "4%"}, "mean coordination number": {"bar": "missed, with an error in a change of 13% (15% among films), against a bar of 10% and 69% for predicting no change", "least_change_taken_as_resolved": "17%"}}}, "density_g_per_cm3": {"mean": 2.347, "standard_error": 0.028, "cells": 6}, "youngs_modulus_gpa": {"mean": 70.829, "standard_error": 2.972, "cells": 6}, "refractive_index": {"mean": 1.492, "standard_error": 0.005, "cells": 4}, "static_dielectric_constant": {"mean": 4.593, "standard_error": 0.122, "cells": 4}, "tauc_gap_ev": {"mean": 7.23, "standard_error": 0.141, "cells": 4}, "mean_coordination": {"mean": 4.074, "standard_error": 0.017, "cells": 6}, "mean_bond_length_angstrom": {"mean": 1.686, "standard_error": 0.006, "cells": 6}, "formation_energy_ev_per_atom": {"mean": -2.997, "standard_error": 0.006, "cells": 6}, "reuss_lower_bound_on_youngs_modulus_gpa": 61.716, "neighbours": {"Ca": {"O": {"number": 4.929, "median_distance_angstrom": 2.412}}, "O": {"Ca": {"number": 0.175, "median_distance_angstrom": 2.412}, "Si": {"number": 1.934, "median_distance_angstrom": 1.62}}, "Si": {"O": {"number": 4.011, "median_distance_angstrom": 1.62}}}, "spectrum": {"note": "Near and below the gap it includes the defect states that so fast a quench leaves.", "photon_energy_ev": [6.2, 6.7, 7.2, 7.7, 8.2, 8.7, 9.2, 9.7, 10.2], "epsilon_2": [0.005, 0.026, 0.041, 0.058, 0.165, 0.336, 0.52, 0.793, 1.047]}, "notes_on_the_results": {"remarks": ["HSE06's highest filled and lowest empty levels at Γ, which may be a defect's, lie 5.97, 5.69, 6.37, 6.03 eV apart in the cells. It puts the six levels on each side of the gap 1.13 eV further apart, on average, than r²SCAN does.", "Tauc's line is fitted to the cells' mean r²SCAN spectrum of independent electrons, raised by that much, where α is 30,000 to 200,000 cm⁻¹. α first reaches 10,000 cm⁻¹ at 7.30 eV and 100,000 cm⁻¹ at 8.85 eV.", "The cells' own indices are 1.487, 1.498, 1.480, 1.502, and those cells' mean density is 2.325 g/cm³."]}, "run_times": ["melt and quench on the learned potential PET-MAD-S 1.6 (with VASP's single points, to correct its pressure), 6 runs (99 to 100 atoms): 4,187 to 6,461 s each on 4 vCPUs (AMD EPYC).", "r²SCAN+rVV10 relaxation in VASP, 6 runs (99 to 100 atoms): 210 to 3,032 s each on 16 vCPUs (AMD EPYC, Intel Xeon).", "r²SCAN response to a field in VASP, 4 runs (99 to 100 atoms): 1,229 to 2,000 s each on 16 vCPUs (AMD EPYC).", "r²SCAN+rVV10 force constants in VASP, 4 runs (99 to 100 atoms): 457 to 824 s each on 16 vCPUs (AMD EPYC, Intel Xeon).", "r²SCAN+rVV10 elastic constants in VASP, 6 runs (99 to 100 atoms): 604 to 883 s each on 16 vCPUs (AMD EPYC, Intel Xeon).", "HSE06 levels in VASP, 4 runs (99 to 100 atoms): 126 to 223 s each on 16 vCPUs (AMD EPYC).", "r²SCAN optical spectrum in VASP, 4 runs (99 to 100 atoms): 479 to 853 s each on 16 vCPUs (AMD EPYC, Intel Xeon).", "r²SCAN response to a field in VASP (again, by damped steps, as the Born charges had missed their sum rule), 2 runs (99 to 100 atoms): 2,110 to 2,355 s each on 16 vCPUs (AMD EPYC)."]}